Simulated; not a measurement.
{"formula": "CdCl2", "space_group": "P-3m1", "property": "refractive index and optical absorption", "method": {"name": "r²SCAN+rVV10 by independent particles, moved to HSE06's gap, without excitons, local fields, phonons or spin–orbit coupling", "program": "dft", "known_error": "In our tests on 54 crystals with direct gaps over 1.2 eV, it missed the refractive index measured below the gap by 3% on average, while Abbe numbers were about a quarter too high, and absorption near the edge was often only half the measured."}, "notes": ["Local fields would lower the index and the absorption most for light polarised perpendicular to its layers. In our tests on four layered semiconductors, that index less the one within the layers was 0.2 to 0.6 too high, so a large birefringence may be half the real one, and a small one many times too small or of the wrong sign.", "The onsets rest on HSE06's gap, which is too narrow in such halides, and leave out excitons, which lower a real edge and so take back part of that error. In our tests on five, that gap lay from 1.5 eV under the measured edge of absorption to 0.3 above it.", "The remaining notes are on the crystal's structure and ground state.", "The gap of a halide in r²SCAN+rVV10 is typically 25 to 35% too narrow, by our tests."], "structure": {"cell": {"a": 3.829, "c": 5.827}, "sites": [["Cd", "1a", 0, 0, 0], ["Cl", "2d", "1/3", "2/3", 0.2469]], "relaxed_in": "r²SCAN+rVV10", "starting_structure": "a calculated one from the Materials Project"}, "values": {"refractive_index_at_long_wavelengths": 1.85, "electronic_permittivity": 3.41, "refractive_index_at_589_nm": 1.88, "refractive_index_at_589_nm_by_polarisation": {"across c": 1.89, "along c": 1.85}, "birefringence_at_long_wavelengths": 0.041, "birefringence_at_589_nm": 0.043, "abbe_number": 38, "onset_of_direct_absorption_at_1_per_μm_eV": 5.17, "onset_above_band_gap_eV": 0.17, "onset_of_direct_absorption_at_10_per_μm_eV": 5.88, "direct_absorption_at_589_nm_per_μm": 0, "efficiency_of_an_ideal_solar_cell_0.5_μm_thick_by_direct_absorption_percent": 0.0}, "measured": ["Measured on CdCl2 (R-3m): refractive index 1.714 (at 589 nm, least principal value).", "Measured on CdCl2 (R-3m): refractive index 1.85 (at 589 nm, middle principal value)."], "ground_state": {"method": "r²SCAN+rVV10", "program": "dft", "energy_above_hull_meV_per_atom": 0, "magnetic_order": "none"}, "notes_on_the_results": {"notes": ["Every transition is moved up by 0.81 eV, which makes the least direct gap 5.13 eV, as in HSE06. The band gap in HSE06 is 5.00 eV, and without phonons nothing is absorbed between the two.", "The transition across r²SCAN+rVV10's least direct gap, at Γ, is allowed: its Kane energy 2|p|²/m is 2.73 eV, as a mean over polarisations (0.00 across c and 8.2 along c). That is summed over the 3 transitions within about 0.03 eV of the lowest.", "Some polarisation reaches 1 per μm at 5.13 eV, and at 5.37 eV all of them do, a spread of 0.24 eV. By axis, it is first reached at 5.37 eV across c and 5.13 eV along c.", "Up to 12 eV, the mean ε₂, smoothed by 0.1 eV, has peaks of 4.8 at 8.0 eV, 6.6 at 8.8 eV and 5.5 at 11.3 eV.", "The remaining notes are on the crystal's structure and ground state.", "The crystal's relaxation began in space group C2/m with 3 atoms in the primitive cell, and ended within 0.03 Å of the higher symmetry of space group P-3m1."]}, "run_times": {"this_property": ["HSE06 single point with band energies (3 atoms, 75 k-points, bands at 6 k-points): 9 s on 16 vCPUs (Intel Xeon).", "r²SCAN+rVV10 single point with independent-particle optics, 2 runs (3 atoms, 256 k-points): 12 s (1 k-point for the optics, 8 empty bands) and 3.8 min (15 empty bands, k·p interpolation between the k-points) on 4 vCPUs (Intel Xeon).", "Together these used 18 vCPU-minutes."]}}